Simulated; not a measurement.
{"formula": "La2Rh6P", "space_group": "Fm-3m", "property": "shifts of the vibrations at Γ with pressure", "method": {"name": "harmonic modes at Γ, from force constants by displacements in r²SCAN, in cells with 2% less and more volume, with the shape and atoms relaxed, in the same magnetic order", "program": "The DFT code, with our own scripts for the modes and their slopes", "known_error": "In our only test on a metal, Sb, the slope was nearly twice the measured one, while in 14 insulators without moments, half of 62 measured slopes, all under 10 cm⁻¹ per GPa, were met within 0.4."}, "notes": ["A Grüneisen parameter is −d ln ν/d ln V, and a slope is that times the frequency over the bulk modulus, both at zero pressure and 0 K.", "In our tests, two codes' Grüneisen parameters differed by up to 0.15 for lines above 170 cm⁻¹, and mostly by up to 0.4 for those from 90 to 150, and none under 90 was compared. For a line near 90 cm⁻¹ that pressure softens fast, they were −5.9 and −4.4.", "In our tests on 20 non-magnetic metals in r²SCAN, 1.5 times the k-points along each axis changed the highest line's Grüneisen parameter by 3% or less in 18, and by 10 and 14% in the other two.", "The k-points can move a metal's low modes far: in our tests a denser mesh raised one by half in one metal, and made a large imaginary one real in another."], "caution": "Some of these results are doubtful; see the notes after them.", "values": {"highest_mode_slope_cm-1_per_GPa": 4.2, "highest_mode_gruneisen_parameter": 1.74, "least_gruneisen_parameter_of_modes_from_50_cm-1": 1.0, "modes": [{"frequency_cm-1": 85, "symmetry": "T2g", "allowed_in": "Raman", "gruneisen_parameter": 1.7, "slope_cm-1_per_GPa": 0.9, "kinetic_energy_and_motion": "La 64%, Rh 36%"}, {"frequency_cm-1": 115, "symmetry": "T1u", "allowed_in": "infrared", "gruneisen_parameter": 2.2, "slope_cm-1_per_GPa": 1.6, "kinetic_energy_and_motion": "Rh 52%, La 39%"}, {"frequency_cm-1": 123, "symmetry": "T1g", "allowed_in": "neither Raman nor infrared", "gruneisen_parameter": 1.0, "slope_cm-1_per_GPa": 0.8, "kinetic_energy_and_motion": "Rh 100%; turns Rh₆P groups"}, {"frequency_cm-1": 137, "symmetry": "T2u", "allowed_in": "neither Raman nor infrared", "gruneisen_parameter": 2.0, "slope_cm-1_per_GPa": 1.8, "kinetic_energy_and_motion": "Rh 100%; bends Rh₆P groups"}, {"frequency_cm-1": 161, "symmetry": "T1u", "allowed_in": "infrared", "gruneisen_parameter": 2.4, "slope_cm-1_per_GPa": 2.4, "kinetic_energy_and_motion": "Rh 65%, La 31%"}, {"frequency_cm-1": 162, "symmetry": "Eg", "allowed_in": "Raman", "gruneisen_parameter": 2.4, "slope_cm-1_per_GPa": 2.5, "kinetic_energy_and_motion": "Rh 100%; stretches Rh–P antisymmetrically"}, {"frequency_cm-1": 163, "symmetry": "T2g", "allowed_in": "Raman", "gruneisen_parameter": 2.6, "slope_cm-1_per_GPa": 2.7, "kinetic_energy_and_motion": "Rh 64%, La 36%; bends Rh₆P groups"}, {"frequency_cm-1": 202, "symmetry": "A1g", "allowed_in": "Raman", "gruneisen_parameter": 2.88, "slope_cm-1_per_GPa": 3.7, "kinetic_energy_and_motion": "Rh 100%; stretches Rh–P symmetrically"}, {"frequency_cm-1": 382, "symmetry": "T1u", "allowed_in": "infrared", "gruneisen_parameter": 1.74, "slope_cm-1_per_GPa": 4.2, "kinetic_energy_and_motion": "P 84%, Rh 16%; stretches Rh–P antisymmetrically"}], "bulk_modulus_GPa": 157}, "structure": {"cell": {"a": 8.53}, "sites": [["La", "8c", 0.25, 0.25, 0.25], ["Rh", "24e", 0.2662, 0, 0], ["P", "4a", 0, 0, 0]], "relaxed_in": "r²SCAN", "starting_structure": "a calculated one from the Alexandria database"}, "ground_state": {"method": "r²SCAN", "program": "dft", "energy_above_hull_meV_per_atom": 0, "magnetic_order": "ferromagnetic", "kind_of_order_is_decided_in_this_method": false}, "notes_on_the_results": {"notes": ["If it's really a metal, free electrons largely hide the infrared lines.", "A separate calculation of its harmonic spectrum, by frozen waves, found no imaginary mode at its own wavevectors.", "The remaining notes are on the crystal's structure and ground state.", "The magnetic order is undecided, since the lowest states are too close to rank with confidence. DFT often gives a metal weak moments that the real one lacks, so this one's may not be real."]}, "run_times": {"this_property": ["r²SCAN relaxation in a fixed cell, 3 runs (9 atoms, 8×8×8 k-mesh, spin-polarised, 3 steps): 11 to 18 s each on 16 vCPUs (AMD EPYC), summing to 41 s.", "r²SCAN finite-difference Γ-point phonons with their ground state, 3 runs (9 atoms, 8×8×8 k-mesh, spin-polarised): 77 s to 3.5 min each on 16 vCPUs, summing to 8.0 min.", "Together these used 2.3 vCPU-hours."]}}